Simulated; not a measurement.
{"step": "Mo(C6H6)2* → Mo(cyclo[CCHCHCHCHCH])(C6H6)* + H*", "covered_by": "C6H6*, 2 in the cell, or 1.2 a nm²", "abbreviations": {"C6H6": "benzene, C6H6"}, "face": "tetragonal MoSi₂(112)", "about": "Part of a network of reactions for the thermal atomic layer deposition of MoSi2 on itself. The slab was cut from the crystal at rev-vdW-DF2's lattice (a = 3.215, c = 7.867 Å), and is 8.3 Å thick, with its lowest 57% of atoms held and Si outermost. In rev-vdW-DF2 it had the lowest surface energy of 19 endings of 9 low-index faces that aren't polar, each in its smallest cell, at chemical potentials midway between those of the film's equilibria with its two neighbouring solids. In rev-vdW-DF2's tests of this slab with Cl, CO and an adatom, a finer k-mesh than the energies' moved an energy of adsorption by up to 0.02 eV (1.8%), a wider cell (where the site was the same) by 0.03 eV (2.3%), and more held layers by 0.09 eV (7.4%), where the percentages are of those energies' mean size. Its outer atoms shift off their symmetric places, in patterns that lie within 0.02 eV a cell of one another. The film is taken to be this form of the crystal, though it may grow in another, or be amorphous.", "method": "Plane-wave PAW DFT in our DFT code. rev-vdW-DF2 made the structures and vibrations, from starts that learned potentials proposed, and r²SCAN+rVV10, optB88-vdW and RPBE are single points on those structures. optB88-vdW is close kin to rev-vdW-DF2, so their agreement shows little. RPBE has no dispersion, so it binds large fragments too weakly, to the slab and to each other. A star marks what is adsorbed. Energies are electronic, with no zero-point energy unless they say so. PET-MAD ran with D3 dispersion. The slab is Mo32Si80, with its lowest 64 atoms held, in a cell of 1.65 nm² by 27.5 Å, with a dipole correction. Its k-mesh is 2×2 shifted for structures and 2×2 shifted for energies, which are extrapolated from a Gaussian smearing of 0.2 eV. Each energy had a search for lower electronic states. rev-vdW-DF2's also tested for a magnet, and the other methods have spin only where it found one. In a bond or a structure the slab's atoms are marked (s) and the layer's (l), and z is from the slab's highest atom under the layer alone. Atoms count as bonded within 1.22 times the sum of their covalent radii plus 0.1 Å, and hollows of different stacking aren't told apart. Wavenumbers are with the slab held still, so by the reduced mass the stretch of a bond to one of its atoms is too low, by up to about half where that atom is much the lighter. The layer is held still too, so the stretch of a heavy atom's bond to one of its light atoms can be several times too low. The layer's copies are spectators, and whatever the equation names is added to them. Every structure has that same count, which stay whole on the slab but are arranged anew, and its energy is taken against the layer alone, as its own search arranged it, which needn't be the lowest way. What is added can squeeze the spectators into the rest of a small cell, which can cost more than on a wide face at this coverage. Only a metal atom that is added, bare or in a complex, may bond to spectators, and not if one of its ligands is their like. Any other bond to one counts as another species, and so as another step. Whether such a layer would form, or last at a process's temperature, isn't tested here. Each reactant and product is at its lowest found, in a cell of its own with the whole layer. But Mo(C6H6)2* was sought by landing the free molecule, so a lower form may lie behind a barrier. A path may pass through such a form, and the values still count from the given one.", "the_layer_alone_in_rev-vdW-DF2": {"copies_by_their_bonds": {"C to 1 Si (×2)": 2}}, "search": "The learned potential PET-MAD began 18 scans and 40 guesses with the bonds half made, tried tops in 64 further arrangements of the spectators, and refined the lowest. DFT tried 2 of its lowest paths, and a lower one may exist. Moves between sites, of the spectators too, are taken to be faster than the step.", "known_errors": ["Against 15 barriers of small molecules on Ru, Rh, Ir and NiAl, derived from measurements (three are those of functionals that match molecular beams, one of them RPBE), the mean absolute error was 0.41 eV (46% of the mean size) in rev-vdW-DF2, 0.50 (55%) in r²SCAN+rVV10, 0.35 (39%) in optB88-vdW and 0.16 (18%) in RPBE. On average rev-vdW-DF2 put the 7 from the gas 0.56 eV (77%) too low, the 5 splittings on the surface 0.29 eV (31%) too low and the 3 recombinations 0.28 eV (22%) too high. In rev-vdW-DF2, 29 differences between them of over 0.2 eV (0.87 on average) were 58% off, and 86% had the right sign. So rev-vdW-DF2 missed our pass mark (0.2 eV and 25%, with differences under 50% off and 85% right in sign). RPBE met it. Trends between faces are barely tested. No measured case had a halogen, a precursor or a large ligand, or was on Mo or a silicide.", "In all 26 whole reactions that were checked against tabulated enthalpies (of metal halides, carbonyls and RuO₄), all four methods put the way from the gaseous precursor to the film too far uphill, by a mean 1.6 to 1.9 eV a molecule (47% to 57% of the mean size). Their spread doesn't show this error, and how it's shared among the steps is unknown.", "That check is of clean faces. Among spectators only two values were checked, water's binding among O on Ru and CO's barrier to burning among O on Rh (with 0.44 of a layer, against the measured 0.5), and the mean absolute error was 0.18 eV (20% of the mean size) in rev-vdW-DF2, 0.33 (37%) in r²SCAN+rVV10, 0.18 (21%) in optB88-vdW and 0.27 (30%) in RPBE. These are too few for a pass.", "A lower arrangement may exist. A fragment that is no step's reactant has seldom had such a start.", "Of 161 random states and tops on covered faces, a search twice as long from another seed found one lower by over 0.1 eV for 29 (18%), by 1.12 eV at most, and only a higher one for 25. It found one for 1 of the 2 that had none.", "In 14 random cases with no spin in the narrower cells, VASP's r²SCAN+rVV10 gave the saddles' heights over their two ends within 0.008 eV of this program's on average (1.0% of their mean size), and 0.04 eV at worst."], "outcome": "The top is a saddle that was converged on DFT's forces, with a negative curvature along its mode. DFT relaxations from its two sides gave the structures before and after it. Those could stop at 0.05 eV/Å, so either may be a shelf and no true minimum.", "top_above_the_reactants_eV": {"covered": {"rev-vdW-DF2": 1.15, "r²SCAN+rVV10": 1.14, "optB88-vdW": 1.2, "RPBE": 1.22, "range": "0.08 eV, 7% of their mean size (0.06 eV without RPBE)"}}, "top_above_the_free_molecule_eV": {"covered": {"rev-vdW-DF2": 0.13, "r²SCAN+rVV10": 0.04, "optB88-vdW": -0.01, "RPBE": 1.83, "range": "1.84 eV, 366% of their mean size (0.14 eV without RPBE)", "signs": "too near zero to tell"}}, "rates": {"about": "By transition-state theory, at kT/h over the highest in free energy of the top and the two sides, with no tunnelling, diffusion or count of equivalent paths. Where two fragments meet, a constant is per site, and is to be multiplied by both coverages. The adsorbate's atoms vibrate harmonically on a rigid slab, with imaginary modes and those under 50 cm⁻¹ raised to that, which understates the entropy of what is loosely bound. They leave out the layer's own vibrations and the entropy of its arrangements. The products apart have no energy here, so no rise to them is counted.", "°C": [200, 300, 400], "forward": {"rev-vdW-DF2_zero_point_change_to_the_top_eV": -0.09, "rev-vdW-DF2_prefactor_over_the_top_at_300_°C_per_s": "1.1e+12", "log10_rate_constant_per_s": {"rev-vdW-DF2": [0.8, 2.7, 4.1], "r²SCAN+rVV10": [0.8, 2.8, 4.2], "optB88-vdW": [0.3, 2.3, 3.8], "RPBE": [0.0, 2.1, 3.6], "range": [0.8, 0.7, 0.6], "range_without_RPBE": [0.5, 0.5, 0.4]}}, "from_the_gas": {"about": "Of an ideal gas that is trapped at every collision, and then either leaves or takes this step, on 15 sites a nm². It assumes a free way to where the path begins, which may be a ready hole in the layer, so the real chance may be orders of magnitude lower.", "collisions_per_site_and_s_at_10_Pa": [5100.0, 4600.0, 4300.0], "log10_chance_per_collision_if_the_way_in_is_free": {"rev-vdW-DF2": [-6.2, -5.9, -5.6], "r²SCAN+rVV10": [-5.2, -5.1, -4.9], "optB88-vdW": [-4.7, -4.6, -4.5], "RPBE": [-24.3, -20.8, -18.3], "range": [19.6, 16.2, 13.8], "range_without_RPBE": [1.5, 1.3, 1.1]}}}, "in_rev-vdW-DF2": {"apart": {"Mo(C6H6)2*": "no bond to the slab"}, "along_the_path": {"before": {"eV_against_the_top_on_the_structures_mesh": -1.13, "parting_C14–H15_Å": 1.09, "bonded": "it lies clear of the slab"}, "top": {"eV_against_the_top_on_the_structures_mesh": 0.0, "parting_C14–H15_Å": 1.21, "bonded": "C to 1 Si"}, "after": {"eV_against_the_top_on_the_structures_mesh": -0.8, "parting_C14–H15_Å": 2.96, "bonded": "C to 1 Si; H to 1 Si"}}, "at_the_top": {"bonds_to_the_slab_Å": {"C14–Si(s)": [2.1]}, "own_bonds_Å": {"Mo1–C2": 2.3, "Mo1–C4": 2.26, "C2–C4": 1.42, "Mo1–C6": 2.3, "C4–C6": 1.43, "Mo1–C8": 2.34, "C6–C8": 1.41, "Mo1–C10": 2.31, "C8–C10": 1.42, "Mo1–C12": 2.31, "C2–C12": 1.42, "C10–C12": 1.42, "Mo1–C14": 2.27, "Mo1–H15": 2.04, "C14–H15": 1.21, "Mo1–C16": 2.29, "C14–C16": 1.46, "Mo1–C18": 2.31, "C16–C18": 1.41, "Mo1–C20": 2.28, "C18–C20": 1.42, "Mo1–C22": 2.32, "C20–C22": 1.42, "Mo1–C24": 2.3, "C14–C24": 1.46, "C22–C24": 1.41}, "bader_charge_e": 0.03, "bader_charges_e": {"Mo1": 1.07, "C2": -0.1, "C4": -0.12, "C6": -0.1, "C8": -0.1, "C10": -0.12, "C12": -0.1, "C14": -0.48, "C16": -0.11, "C18": -0.09, "C20": -0.12, "C22": -0.09, "C24": -0.13}, "work_function_eV": {"the_layer_alone": 4.26, "with_it": 3.18}, "wavenumbers_cm-1": "24i 34 40 49 64 97 114 154 166 277 322 334 343 360 389 396 415 435 499 525 586 599 614 618 643 686 773 791 815 841 847 857 863 900 907 910 930 931 963 979 982 984 993 997 1002 1064 1110 1123 1130 1131 1139 1242 1312 1327 1366 1395 1412 1413 1426 1438 1462 1473 1490 1949 3033 3050 3057 3069 3073 3077 3084 3086 3094 3095 3096", "to_the_nearest_spectators_Å": ["H17–H(l) 2.35", "H11–H(l) 2.72"], "structure_Å": "Mo1 0.00 0.00 3.48; C2 0.78 -0.99 5.41; H3 0.29 -0.93 6.38; C4 1.66 0.06 5.01; H5 1.89 0.87 5.70; C6 2.29 0.01 3.73; H7 3.00 0.77 3.42; C8 1.98 -1.07 2.86; H9 2.41 -1.08 1.85; C10 1.02 -2.05 3.22; H11 0.77 -2.84 2.50; C12 0.42 -2.02 4.51; H13 -0.29 -2.80 4.80; C14 -1.01 0.87 1.64; H15 -0.06 0.16 1.45; C16 -0.46 1.97 2.41; H17 0.30 2.59 1.93; C18 -0.78 2.15 3.77; H19 -0.31 2.96 4.33; C20 -1.66 1.24 4.43; H21 -1.87 1.36 5.49; C22 -2.30 0.22 3.69; H23 -3.00 -0.46 4.18; C24 -1.99 0.03 2.33; H25 -2.42 -0.82 1.79; Si(s) -1.17 0.89 -0.45; H(l) -0.27 4.79 2.52; H(l) 2.65 -4.81 2.52"}}, "notes": ["On the clean face's lowest proposed path DFT found no saddle, as it only falls towards the products, so there is no top to compare.", "In RPBE the reactant lies above the free molecule at this structure, so barriers and rates from that state mean little there."], "doubts": ["Some of these results are doubtful; see the notes after them."], "notes_on_the_results": {"doubts": ["In rev-vdW-DF2 1 of 6 starts of Mo(C6H6)2* didn't stay as they were. The lowest of those bonded to a spectator, or changed or pushed off one, 0.39 eV above the given state."]}, "run_times": ["a search for a fragment's layers with the learned potential PET-MAD (172 atoms): 1,796 s on 16 vCPUs (AMD EPYC).", "anneals by molecular dynamics, and relaxations with a learned potential, and not DFT (136 atoms): 80 s on one shared H100.", "relaxations with a learned potential, and not DFT (136 atoms): 3 s on one shared H100.", "rev-vdW-DF2 relaxation of a slab in our DFT code, 5 runs (136 atoms): 178 to 794 s each on 16 vCPUs (AMD EPYC, Intel Xeon).", "rev-vdW-DF2 single point on a slab in our DFT code, with a search for lower electronic states, 4 runs (136 to 161 atoms): 34 to 263 s each on 16 vCPUs (AMD EPYC, Intel Xeon).", "a search for a fragment's poses with the learned potential PET-MAD (137 atoms): 1,403 s on 16 vCPUs (AMD EPYC).", "a search for a step's saddles with the learned potential PET-MAD, 2 runs (137 to 161 atoms): 3,049 to 5,381 s each on 16 vCPUs (AMD EPYC, Intel Xeon).", "a search for a fragment's poses among spectators with the learned potential PET-MAD (161 atoms): 2,016 s on 16 vCPUs (Intel Xeon).", "rev-vdW-DF2 search for a saddle and its ends in our DFT code, with the learned potential PET-MAD choosing the steps (161 atoms): 6,562 s on 16 vCPUs (Intel Xeon).", "r²SCAN+rVV10 single point on a slab in our DFT code, with a search for lower electronic states, 2 runs (136 to 161 atoms): 107 to 179 s each on 16 vCPUs (AMD EPYC, Intel Xeon).", "optB88-vdW single point on a slab in our DFT code, with a search for lower electronic states, 2 runs (136 to 161 atoms): 37 to 98 s each on 16 vCPUs (AMD EPYC, Intel Xeon).", "RPBE single point on a slab in our DFT code, with a search for lower electronic states, 2 runs (136 to 161 atoms): 28 to 48 s each on 16 vCPUs (AMD EPYC, Intel Xeon).", "rev-vdW-DF2 force constants of an adsorbate by finite differences in our DFT code, 5 runs (161 atoms): 1,092 to 2,760 s each on 16 vCPUs (AMD EPYC, Intel Xeon)."]}